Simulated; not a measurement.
{"formula": "CuSnF6", "space_group": "P-1", "property": "dielectric response", "method": {"name": "PBEsol+U (U = 7 eV on Cu) perturbation theory, at 0 K, in its magnetic order", "program": "dft", "known_error": "In our tests of PBEsol on magnetic insulators, nearly all with a U, the electronic permittivity was typically 17% above the measured one (17 crystals, whose mean errors ran from 5 to 40%), and the static one typically 15% off, mostly too high, and at worst by about 43% (19, many measured at room temperature)."}, "notes": ["The indices and the reflectance, at normal incidence, hold well below the gap and above the vibrations, and the polarisability is by Clausius and Mossotti's relation. A single permittivity is a mean over directions, and the single index and the reflectance follow from the mean electronic permittivity. The principal indices are listed lowest first, and the birefringence is their spread.", "Tensors have x along a and y in the plane of a and b, and a Born tensor is that of the atom at its site's listed position, with a row for each direction of the field. An element's sites are numbered in the structure's order.", "The listed frequencies are harmonic, at Γ and transverse, with each degenerate set given once. Stability away from Γ wasn't calculated.", "The values leave out spin–orbit coupling.", "The remaining notes are on the crystal's structure and ground state.", "r²SCAN can choose the wrong magnetic order, or give one to a crystal that really has none."], "caution": "The crystal's structure or ground state is in some doubt; see the notes after the results.", "structure": {"cell": {"a": 5.023, "b": 5.081, "c": 5.404, "alpha": 63.18, "beta": 89.67, "gamma": 62.08}, "sites": [["Cu", "1a", 0, 0, 0], ["Sn", "1f", 0.5, 0, 0.5], ["F", "2i", 0.1212, 0.1247, 0.2484], ["F", "2i", 0.2434, 0.1371, 0.7518], ["F", "2i", 0.4057, 0.4703, 0.2645]], "relaxed_in": "r²SCAN", "starting_structure": "a measured one from the Crystallography Open Database"}, "values": {"static_permittivity": 5.81, "electronic_permittivity": 2.47, "ionic_permittivity": 3.34, "refractive_index": 1.57, "principal_refractive_indices": [1.542, 1.578, 1.592], "birefringence": 0.05, "reflectance_below_the_gap": 0.049, "electronic_polarisability_Å3_per_formula_unit": 8.41, "static_permittivity_tensor": [[5.49, -0.36, 0.28], [-0.36, 5.61, 0.05], [0.28, 0.05, 6.33]], "electronic_permittivity_tensor": [[2.48, 0.03, -0.02], [0.03, 2.41, 0.05], [-0.02, 0.05, 2.51]], "born_charges_e": [{"site": "Cu", "mean": 2.33, "tensor": [[2.36, 0.35, -0.02], [-0.22, 2.17, 0.15], [-0.08, 0.14, 2.46]]}, {"site": "Sn", "mean": 3.87, "tensor": [[3.97, -0.41, -0.01], [0.34, 3.7, 0.19], [0.08, 0.19, 3.95]]}, {"site": "F1", "mean": -1.06, "tensor": [[-1.24, -0.28, -0.55], [-0.3, -0.82, -0.3], [-0.56, -0.29, -1.11]]}, {"site": "F2", "mean": -1.05, "tensor": [[-1.2, 0.32, 0.54], [0.3, -0.85, -0.31], [0.54, -0.31, -1.1]]}, {"site": "F3", "mean": -0.99, "tensor": [[-0.73, -0.01, 0.02], [-0.06, -1.26, 0.44], [0.03, 0.43, -0.99]]}], "infrared_active_frequencies_cm-1": [130, 154, 155, 175, 192, 194, 233, 334, 340, 526, 532, 573], "permittivity_that_each_adds": [0.29, 0.34, 0.37, 0.5, 0.36, 0.3, 0.29, 0.08, 0.14, 0.28, 0.24, 0.14], "other_optical_frequencies_cm-1": [104, 118, 196, 243, 258, 265, 375, 461, 601], "highest_polar_longitudinal_frequency_cm-1": 632}, "ground_state": {"method": "r²SCAN", "program": "dft", "energy_above_hull_meV_per_atom": 0, "magnetic_order": "antiferromagnetic"}, "notes_on_the_results": {"notes": ["Perturbation theory here doesn't take r²SCAN with spin, so the crystal was relaxed again in PBEsol+U, with a U of 7 eV on Cu. These results are for that crystal, and the structure that is given is the one from which it began. The new cell is 2.2% larger, and its gap on the k-mesh is 3.40 eV.", "Of the 3.34 that the ions add to the mean permittivity, 0.50 comes from the vibration at 175 cm⁻¹ (kinetic energy 56% F, 29% Cu and 15% Sn), 0.37 from that at 155 cm⁻¹ (46% F and 45% Cu) and 0.36 from that at 192 cm⁻¹ (64% F, 23% Cu and 13% Sn). The lowest vibration that adds 0.1 or more is at 130 cm⁻¹ (88% F and 12% Cu), and adds 0.29. The polar vibrations' mean frequency, weighted by what each adds and taken over inverse squares, is 192 cm⁻¹.", "The lowest optical vibration's kinetic energy is 100% F, and the highest one's 100% F.", "The structure's symmetry forbids piezoelectricity.", "The remaining notes are on the crystal's structure and ground state.", "Without a U, the gap in r²SCAN of a compound with moments on an open d shell can be several times too narrow."]}, "run_times": {"this_property": ["PBEsol+U single point, 4 runs (16 atoms, spin-polarised): from 13 s (24 k-points, light settings) to 29 s (48 k-points) on 4 vCPUs, summing to 75 s.", "PBEsol+U single point (16 atoms, 192 k-points, spin-polarised): 29 s on 16 vCPUs (AMD EPYC).", "PBEsol+U search for the lowest filling of the orbitals, 2 runs (16 atoms, 18 k-points, spin-polarised, light settings): 12 to 25 s each on 4 vCPUs.", "PBEsol+U relaxation (16 atoms, 48 k-points, spin-polarised, 8 steps): 56 s on 16 vCPUs (AMD EPYC).", "PBEsol+U single point with band energies, 2 runs (16 atoms, 192 k-points, spin-polarised): 21 s (bands at 132 k-points) and 27 s (bands at 21 k-points) on 16 vCPUs (AMD EPYC).", "PBEsol+U DFPT Γ-point phonons, permittivity and Born charges with their ground state (16 atoms, 48 k-points, spin-polarised): 11 min on 16 vCPUs (AMD EPYC).", "Together these used 3.7 vCPU-hours."]}}